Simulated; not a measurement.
{"formula": "LiGaO2", "space_group": "Pna2_1", "property": "relaxed structure and ground state", "method": {"name": "LAK", "program": "VASP 6.6.1", "in_general": "The crystal is relaxed with density functional theory in VASP, a plane-wave PAW code, using LAK, a meta-GGA functional, with spin. DFT starts from a learned potential's guess (PET-MAD or PET-OMat) where that lies near the starting structure, and from the starting structure too where the guess goes far. A few collinear magnetic orders are tried wherever a moment survives, and the relaxation keeps the starting symmetry unless such an order lowers it. All this is at 0 K, for perfectly ordered crystals, without zero-point energy, spin–orbit coupling, a Hubbard U or long-range dispersion forces. VASP gives the energies, forces and stresses, and our own optimiser moves the atoms and the cell, with the stress corrected for the finite cutoff."}, "values": {"volume_Å3_per_atom": 10.95, "density_g_per_cm3": 4.12, "formation_energy_eV_per_atom": -2.268, "band_gap_eV": 4.01, "least_direct_gap_eV": 4.01, "magnetic_order": "none"}, "structure": {"cell": {"a": 5.441, "b": 6.38, "c": 5.049}, "sites": [["Li", "4a", 0.082, 0.1248, 0], ["Ga", "4a", 0.0853, 0.6257, -0.0037], ["O", "4a", 0.0706, 0.6133, 0.6263], ["O", "4a", 0.0891, 0.137, 0.6063]], "relaxed_in": "LAK", "starting_structure": "a measured one from the Crystallography Open Database", "before_relaxation": {"space_group": "Pna2_1", "cell": {"a": 5.395, "b": 6.367, "c": 5.005}, "sites": [["Li", "4a", 0.082, 0.128, 0], ["Ga", "4a", 0.0823, 0.6263, 0.01], ["O", "4a", 0.0682, 0.6117, 0.6405], ["O", "4a", 0.0931, 0.1376, 0.6163]]}}, "measured": ["Measured at an unlisted temperature: a = 5.395 Å, b = 6.367 Å and c = 5.005 Å (Inorganic Materials (USSR) 37, 281, 2001; COD 1526802). The relaxed volume is 1.9% larger. In the measured cell, the relaxed fractional coordinates put every atom within 0.06 Å of its measured place."], "notes_on_the_results": {"notes": ["Relaxed LiGaO₂: space group Pna2_1, 16 atoms in the primitive cell, 10.95 Å³ per atom, 4.12 g/cm³", "Neighbours: Li has 4 O (1 at 1.97, 2 at 1.99 and 1 at 2.00 Å) [LiO₄ tetrahedron, angles 107 to 115°]. Ga has 4 O (2 at 1.86 and 2 at 1.87 Å) [GaO₄ tetrahedron]. O1 has 2 Ga at 1.86 and 1.87 Å and 2 Li at 1.97 and 2.00 Å. O2 has 2 Ga at 1.86 and 1.87 Å and 2 Li at 1.99 Å. The shortest Li–Ga distance is 3.09 Å, Li–Li 3.11 Å and Ga–Ga 3.13 Å.", "Formation energy: −2.268 eV per atom, from bcc Li (space group Im-3m), α-Ga (space group Cmce) and O₂ molecules.", "Magnetism: no moments survive from a start with parallel spins.", "Band gap (LAK): 4.01 eV, direct, at Γ."]}, "run_times": {"this_calculation": ["VASP, LAK single point, 2 runs (16 atoms): 4.0 min (36 k-points, spin-polarised, light settings) and 4.5 min (120 k-points) on 4 vCPUs (AMD EPYC).", "The learned potential PET-OMat, finite-difference Hessian to precondition DFT's relaxation (16 atoms): 9 s on 4 vCPUs (AMD EPYC).", "VASP, LAK relaxation (16 atoms, 36 k-points, 6 steps): 5.5 min on 16 vCPUs (AMD EPYC).", "VASP, LAK single point with band energies (16 atoms, 54 k-points, bands at 97 k-points): 3.6 min on 16 vCPUs (AMD EPYC).", "Together these used 3.0 vCPU-hours."]}}